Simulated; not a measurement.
{"formula": "LiTa2H6", "space_group": "C2/m", "property": "plasma frequency and Fermi velocity", "method": {"name": "r²SCAN", "program": "The DFT code and BoltzTraP2 26.3.1", "known_error": "In our tests on 28 metals, its plasma frequencies missed the measured ones by 13% in the median and were mostly too high, most of all in the magnets Fe and FeSn, at 1.7 and 2.6 times the measured."}, "notes": ["BoltzTraP2 interpolated the bands from 6401 irreducible k-points. The sums over the Fermi surface are at 300 K, without spin–orbit coupling. The plasma frequency is Drude's, unscreened. All electrons are taken to have one mean free path λ, which isn't calculated. Correlations that make electrons heavier are left out."], "structure": {"cell": {"a": 5.513, "b": 3.09, "c": 8.28, "beta": 102.97}, "sites": [["Li", "2a", 0, 0, 0], ["Ta", "4i", 0.2213, 0, 0.668], ["H", "4i", 0.1372, 0, 0.4191], ["H", "4i", 0.2971, 0, 0.8944], ["H", "4i", 0.4209, 0, 0.2479]], "relaxed_in": "r²SCAN", "starting_structure": "a calculated one from the Alexandria database"}, "values": {"plasma_frequency_eV": 4.51, "rms_fermi_velocity_1e5_m_per_s": 4.7, "resistivity_times_mean_free_path_1e-16_ohm_m2": 12.5, "lowest_plasma_frequency_eV": 0.58, "highest_plasma_frequency_eV": 5.64, "resistivity_times_mean_free_path_along_best_axis_1e-16_ohm_m2": 8.19, "resistivity_times_mean_free_path_along_worst_axis_1e-16_ohm_m2": 853}, "ground_state": {"method": "r²SCAN", "program": "dft", "energy_above_hull_meV_per_atom": 0, "magnetic_order": "none"}, "notes_on_the_results": {"notes": ["The plasma frequency is 5.64 eV along b, 5.37 along a and 0.58 normal to the ab plane, with a root mean square of 4.51. On their own k-mesh, these sums have 0.27 states per eV and atom at the Fermi level.", "The resistivity times λ is 8.19 × 10⁻¹⁶ Ω m² along a, 8.50 along b and 853 normal to the ab plane, with a harmonic mean of 12.5."]}, "run_times": {"this_property": ["r²SCAN single point with band energies, 8 runs (9 atoms, 676 k-points): from 5 s (bands at 304 k-points) to 41 s (bands at 3,200 k-points) on 16 vCPUs (Intel Xeon), summing to 96 s.", "BoltzTraP2, band interpolation and Boltzmann transport, 3 runs (9 atoms, 3 bands): from 6 s (304 irreducible k-points) to 21 s (2,101 irreducible k-points) on 4 vCPUs (Intel Xeon), summing to 35 s.", "BoltzTraP2, band interpolation and Boltzmann transport (9 atoms, 3 bands, 6,401 irreducible k-points): 96 s on 32 vCPUs (AMD EPYC).", "Together these used 79 vCPU-minutes."]}}